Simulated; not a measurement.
{"formula": "LiPdAlF6", "space_group": "P-31c", "property": "electronic permittivity and Born charges", "method": {"name": "HSE06 perturbation theory, with the ions held, on the structure from r²SCAN, in its magnetic order", "program": "dft", "known_error": "In our tests of HSE06 on 15 magnetic insulators, beside four in which it gave no value or didn't finish, the electronic permittivity was typically 6% from the measured one, and no crystal's mean error was much over 10%, except in two compounds of Eu, whose values were 20 and 51% too high, but no tested crystal had a moment on a 4d or 5d metal."}, "notes": ["The indices and the reflectance, at normal incidence, hold well below the gap and above the vibrations, and the polarisability is by Clausius and Mossotti's relation. A single permittivity is a mean over directions, and the single index and the reflectance follow from the mean electronic permittivity. The principal indices are listed lowest first, and the birefringence is their spread.", "Tensors have x along a and y in the plane of a and b, and a Born tensor is that of the atom at its site's listed position, with a row for each direction of the field.", "The structure's stability wasn't tested in HSE06.", "The remaining notes are on the crystal's structure and ground state.", "r²SCAN can choose the wrong magnetic order, or give one to a crystal that really has none."], "caution": "The crystal's structure or ground state is in some doubt; see the notes after the results.", "values": {"electronic_permittivity": 2.34, "refractive_index": 1.53, "principal_refractive_indices": [1.527, 1.527, 1.537], "birefringence": 0.01, "reflectance_below_the_gap": 0.044, "electronic_polarisability_Å3_per_formula_unit": 7.22, "electronic_permittivity_tensor": [[2.33, 0, 0], [0, 2.33, 0], [0, 0, 2.36]], "born_charges_e": [{"site": "Li", "mean": 1.12, "tensor": [[1.14, 0, 0], [0, 1.14, 0], [0, 0, 1.07]]}, {"site": "Pd", "mean": 2.38, "tensor": [[2.36, -0.03, 0], [0.03, 2.36, 0], [0, 0, 2.42]]}, {"site": "Al", "mean": 3.1, "tensor": [[3.05, 0, 0], [0, 3.05, 0], [0, 0, 3.18]]}, {"site": "F", "mean": -1.1, "tensor": [[-0.88, 0.09, 0.13], [0, -1.31, -0.5], [0.06, -0.47, -1.11]]}]}, "structure": {"cell": {"a": 4.974, "c": 9.133}, "sites": [["Li", "2c", "1/3", "2/3", 0.25], ["Pd", "2b", 0, 0, 0], ["Al", "2d", "2/3", "1/3", 0.25], ["F", "12i", 0.0265, 0.372, 0.639]], "relaxed_in": "r²SCAN", "starting_structure": "a calculated one from the Materials Project"}, "ground_state": {"method": "r²SCAN", "program": "dft", "energy_above_hull_meV_per_atom": 0, "magnetic_order": "antiferromagnetic"}, "notes_on_the_results": {"notes": ["The remaining notes are on the crystal's structure and ground state.", "Without a U, the gap in r²SCAN of a compound with moments on an open d shell can be several times too narrow."]}, "run_times": {"this_property": ["HSE06 single point (18 atoms, 32 k-points, spin-polarised): 46 s on 16 vCPUs (Intel Xeon).", "HSE06 DFPT permittivity and Born charges with their ground state (18 atoms, 32 k-points, further k-points of its own for the field's response, spin-polarised): 3.4 min on 32 vCPUs (Intel Xeon).", "Together these used 2.0 vCPU-hours."]}}